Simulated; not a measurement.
{"formula": "Ti5Al2C3", "space_group": "R-3m", "property": "phonon spectrum", "method": {"name": "harmonic phonons by finite displacements in r²SCAN", "program": "The DFT code for the forces and phonopy 4.13 for the interpolation, with our own scripts for the force constants and sums", "known_error": "In our tests on crystals that r²SCAN makes metals without moments, the entropy at 298 K was typically 2% from the measured one and at worst 13% too low (13 crystals), the highest optical frequency at Γ, without any longitudinal shift, typically 4% and at worst 14% (14), and the zone's boundary wasn't tested."}, "notes": ["The force constants are from frozen waves at 8 distinct wavevectors, on a superlattice that is at least 12 Å across.", "The electrons are smeared by 0.15 eV, which weakens any anomaly that comes from the Fermi surface.", "The sums over the modes are given whether or not the crystal survives to each temperature, and leave out anharmonicity, thermal expansion and the electrons' part.", "The k-points can move a metal's low modes far: in our tests a denser mesh raised one by half in one metal, and made a large imaginary one real in another.", "An instability that the Fermi surface causes between the calculated wavevectors could be missed, as could a weak one to a uniform strain.", "The Debye temperature is that of a Debye spectrum with the same mean frequency, and can lie far from the usual one, which rests on the sound waves.", "The dispersion's lines are in the reciprocal axes of the conventional cell, and run from Γ up to the wave that doubles the primitive cell. A point with * is interpolated, which is least sure for the lowest branches, and can make a real mode imaginary.", "Wavevectors q are in the reciprocal axes of the conventional cell."], "values": {"has_imaginary_modes": false, "highest_frequency_cm-1": 712, "optical_frequencies_at_gamma_cm-1": [88, 88, 135, 139, 139, 176, 176, 196, 196, 222, 268, 268, 282, 282, 306, 315, 389, 408, 555, 596, 631, 631, 632, 632, 644, 644, 673], "frequencies_at_zone_boundary_cm-1": {"q = (0, 0, 3/2)": [51, 51, 58, 58, 80, 90, 157, 157, 162, 162, 198, 198, 246, 268, 268, 276, 282, 282, 336, 378, 412, 554, 596, 631, 631, 632, 632, 644, 644, 673], "q = (0, 1/2, 1)": [151, 153, 190, 198, 238, 263, 269, 270, 272, 273, 273, 274, 285, 294, 312, 314, 327, 330, 356, 371, 400, 566, 578, 588, 620, 633, 648, 670, 681, 712], "q = (1/2, 0, 1/2)": [151, 153, 191, 197, 240, 263, 263, 269, 272, 272, 274, 283, 290, 294, 303, 314, 327, 336, 356, 370, 400, 566, 578, 588, 620, 633, 649, 670, 681, 712]}, "dispersion_cm-1": {"(ζ, 0, 0)": {"ζ = 0": [0, 0, 0, 88, 88, 135, 139, 139, 176, 176, 196, 196, 222, 268, 268, 282, 282, 306, 315, 389, 408, 555, 596, 631, 631, 632, 632, 644, 644, 673], "ζ = 3/4": [143, 144, 152, 158, 191, 198, 201, 212, 227, 233, 236, 271, 277, 282, 286, 294, 308, 324, 350, 368, 390, 569, 591, 621, 624, 635, 643, 648, 649, 670], "ζ = 3/2": [151, 153, 190, 198, 238, 263, 269, 270, 272, 273, 273, 274, 285, 294, 312, 314, 327, 330, 356, 371, 400, 566, 578, 588, 620, 633, 648, 670, 681, 712]}, "(ζ, ζ, 0)": {"ζ = 0": [0, 0, 0, 88, 88, 135, 139, 139, 176, 176, 196, 196, 222, 268, 268, 282, 282, 306, 315, 389, 408, 555, 596, 631, 631, 632, 632, 644, 644, 673], "ζ = 1/3*": [179, 179, 214, 215, 258, 263, 264, 271, 285, 285, 290, 304, 307, 307, 315, 328, 334, 354, 357, 359, 359, 567, 580, 580, 650, 663, 663, 672, 672, 684], "ζ = 1/2": [151, 153, 190, 198, 238, 263, 269, 270, 272, 273, 273, 274, 285, 294, 312, 314, 327, 330, 356, 371, 400, 566, 578, 588, 620, 633, 648, 670, 681, 712]}, "(0, 0, ζ)": {"ζ = 0": [0, 0, 0, 88, 88, 135, 139, 139, 176, 176, 196, 196, 222, 268, 268, 282, 282, 306, 315, 389, 408, 555, 596, 631, 631, 632, 632, 644, 644, 673], "ζ = 3/4*": [28, 28, 44, 78, 78, 119, 146, 146, 171, 171, 198, 198, 233, 268, 268, 282, 282, 290, 328, 384, 410, 554, 596, 631, 631, 632, 632, 644, 644, 673], "ζ = 3/2": [51, 51, 58, 58, 80, 90, 157, 157, 162, 162, 198, 198, 246, 268, 268, 276, 282, 282, 336, 378, 412, 554, 596, 631, 631, 632, 632, 644, 644, 673]}}, "density_of_states": {"bin_width_cm-1": 40, "percent_of_modes": [0, 0, 1, 5, 9, 8, 16, 15, 9, 6, 0, 0, 0, 0, 8, 7, 12, 2]}, "mean_frequency_cm-1": 374, "mean_frequency_by_element_cm-1": {"Ti": 295, "Al": 222, "C": 606}, "debye_temperature_of_the_mean_frequency_K": 717, "widest_gap_cm-1": 142, "branch_groups": [{"branches": 21, "range_cm-1": [0, 412], "kinetic_energy_percent": {"Ti": 69, "Al": 29}}, {"branches": 9, "range_cm-1": [554, 712], "kinetic_energy_percent": {"C": 93}}], "zero_point_energy_meV_per_atom": 69.5, "vibrational_free_energy_meV_per_atom": {"50 K": 69, "100 K": 69, "200 K": 62, "298 K": 48, "600 K": -29, "1000 K": -188}, "vibrational_entropy_J_per_K_mol_atoms": {"50 K": 0.4, "100 K": 2.8, "200 K": 10.0, "298 K": 16.8, "600 K": 31.6, "1000 K": 43.8}, "isochoric_heat_capacity_J_per_K_mol_atoms": {"50 K": 1.2, "100 K": 6.5, "200 K": 14.7, "298 K": 18.8, "600 K": 23.1, "1000 K": 24.2}, "isochoric_specific_heat_at_298_K_J_per_g_K": 0.572, "mean_on_site_force_constant_N_per_m": {"Ti": 269, "Al": 86, "C": 268}, "rms_displacement_along_one_axis_at_298_K_Å": {"Ti": 0.053, "Al": 0.086, "C": 0.06}, "rms_displacement_along_one_axis_at_0_K_Å": {"Ti": 0.037, "Al": 0.055, "C": 0.05}, "rms_displacement_by_axis_at_298_K_Å": {"Ti": {"c": 0.053, "perpendicular to c": 0.053}, "Al": {"c": 0.064, "perpendicular to c": 0.096}, "C": {"c": 0.065, "perpendicular to c": 0.058}}}, "structure": {"cell": {"a": 3.064, "c": 48.531}, "sites": [["Ti", "3a", 0, 0, 0], ["Ti", "6c", 0, 0, 0.1903], ["Ti", "6c", 0, 0, 0.2845], ["Al", "6c", 0, 0, 0.0961], ["C", "3b", 0, 0, 0.5], ["C", "6c", 0, 0, 0.36]], "relaxed_in": "r²SCAN", "starting_structure": "a calculated one from the Materials Project"}, "ground_state": {"method": "r²SCAN", "program": "dft", "energy_above_hull_meV_per_atom": 0, "magnetic_order": "none"}, "notes_on_the_results": {"notes": ["The zone's boundary is listed only where a wave doubles the cell. The softest mode there has 78% of its kinetic energy on Ti and 13% on C, and moves the atoms mostly perpendicular to c."]}, "run_times": {"this_property": ["r²SCAN single point (10 atoms, 512 k-points): 6 s on 4 vCPUs (AMD EPYC).", "r²SCAN single point, 75 runs: from 9 s (10 atoms, 512 k-points) to 2.5 min (40 atoms, 128 k-points) on 16 vCPUs, summing to 63 min.", "phonopy, phonon spectrum and thermal properties from given force constants (10 atoms): 2 s on 4 vCPUs (AMD EPYC).", "phonopy, phonon density of states from given force constants (10 atoms): 1 s on 4 vCPUs (AMD EPYC).", "phonopy, phonon dispersion from given force constants (10 atoms): 2 s on 4 vCPUs (AMD EPYC).", "Together these used 17 vCPU-hours."]}}